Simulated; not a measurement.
{"formula": "VPt6Sn", "space_group": "P4/mmm", "property": "Mössbauer parameters", "of": {"nucleus": "119Sn"}, "method": {"name": "r²SCAN", "program": "dft", "known_error": "In our tests its isomer shifts missed 27 measured ones by 0.12 mm/s on average, and its splittings were typically a quarter off, and too large for tin(II)."}, "notes": ["The parameters are for atoms at rest. Velocities are for the γ ray of 23.87 keV. The splitting has the sign of eQVzz, for the excited level's tabulated quadrupole moment Q of −132 mb (Stone, IAEA, INDC(NDS)-0833, 2021).", "The hyperfine field rests on the calculated magnetic order, leaves out its orbital and dipolar parts, and isn't given as a value. At Sb in Pd₂MnSb it was 15% too large (Phys. Rev. C 13, OSTI 7362589).", "The isomer shift is against CaSnO₃ or SnO₂, from the density at the nucleus by a straight line that is fitted to the measured shifts of 27 sites. How well it ranks similar crystals hasn't been tested.", "Spin–orbit coupling is left out, which can move the gradients at and beside Pt and Sn. In our tests it moved some heavy elements' by next to nothing, and Bi's in Bi₂Se₃ by over half.", "The gradients are those of the magnetic state, whose order, uneven filling of the orbitals or slight distortion can give a site a gradient or an asymmetry that the structure's symmetry forbids.", "The remaining notes are on the crystal's structure and ground state.", "r²SCAN can give a metal moments that are too large, or that the real one lacks, and can choose the wrong order."], "caution": "The crystal's structure or ground state is in some doubt; see the notes after the results.", "values": {"sites": {"Sn": {"isomer_shift_mm_per_s": 1.41, "quadrupole_splitting_mm_per_s": -0.2, "Vzz_1e21_V_per_m2": 2.36, "asymmetry": 0, "Vzz_axis": "along c", "contact_hyperfine_field_T": null}}}, "structure": {"cell": {"a": 3.953, "c": 7.97}, "sites": [["V", "1a", 0, 0, 0], ["Pt", "1c", 0.5, 0.5, 0], ["Pt", "1d", 0.5, 0.5, 0.5], ["Pt", "4i", 0, 0.5, 0.238], ["Sn", "1b", 0, 0, 0.5]], "relaxed_in": "r²SCAN", "starting_structure": "a calculated one from the Alexandria database"}, "ground_state": {"method": "r²SCAN", "program": "dft", "energy_above_hull_meV_per_atom": 3, "magnetic_order": "antiferromagnetic", "kind_of_order_is_decided_in_this_method": false}, "notes_on_the_results": {"notes": ["At Sn the calculation gives a contact hyperfine field of zero.", "By Löwdin's projections, Sn's valence shell holds 1.45 s and 2.66 p electrons, of which the p orbital along the axis of Vzz holds 0.90 electrons, and the two across it 0.88 each on average. These counts move charge from anions to cations, so they compare only between sites with like neighbours, and to about 0.03 electron. In our tests an imbalance of under 0.2 electron followed the gradient poorly. In a few test crystals an s electron was worth about +3.6 mm/s of shift, and a p electron −0.4.", "The remaining notes are on the crystal's structure and ground state.", "The magnetic order is undecided, since the lowest states are too close to rank with confidence."]}, "run_times": {"this_property": ["r²SCAN single point with electric field gradients, 2 runs (16 atoms, spin-polarised): 45 s (392 k-points) and 59 s (768 k-points) on 16 vCPUs (AMD EPYC).", "r²SCAN single point (16 atoms, 392 k-points, spin-polarised): 49 s on 16 vCPUs (AMD EPYC).", "Together these used 41 vCPU-minutes."]}}